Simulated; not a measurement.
{"formula": "TiOsGe", "space_group": "Ima2", "property": "relaxed structure and formation energy", "method": {"name": "r²SCAN", "program": "our DFT code", "known_error": "On alloys and other crystals with few anions or none in our tests, it missed measured formation enthalpies by 0.05 eV per atom and volumes by 1.5% on average. Its competing phases and elements may have used any of our builds. Put on one zero, their energies agreed within 0.13 meV per atom in nine of ten, but about one magnetic run in fifty ended in another state."}, "notes": ["A learned potential took the relaxation's first steps, and DFT finished it. No distortion of lower symmetry was looked for, except any that an order of spins or orbitals brings, so the crystal may be unstable against one.", "The values with spin–orbit coupling rest on a further run, with no atom moved. All the others leave it out. In our tests on six compounds, our DFT code and VASP differed by 0.01 eV per atom on average in the coupling's effect on the formation energy.", "The hull is built from a list of measured and predicted phases of these elements, in the same method. Most of those were relaxed by a learned potential and then loosely by DFT, which in a few left the potential's cell as it was.", "In our tests the cohesive energies of 22 transition metals missed by 0.4 eV per atom on average, and a compound carries its elements' errors in proportion.", "The states at the Fermi level are averaged over about 0.1 eV.", "A label such as Ti1 counts that element's sites, in the structure's order.", "The formation energy is relative to ω-Ti (lower in r²SCAN than its usual form), hcp Os and diamond Ge."], "structure": {"cell": {"a": 7.227, "b": 11.333, "c": 6.577}, "sites": [["Ti", "4b", 0.25, 0.0008, 0], ["Ti", "4b", 0.25, 0.2294, 0.3445], ["Ti", "4b", 0.25, 0.6948, 0.881], ["Os", "4a", 0, 0, 0.3305], ["Os", "8c", 0.0414, 0.6262, 0.2081], ["Ge", "4b", 0.25, 0.0387, 0.5895], ["Ge", "8c", 0.0065, 0.6671, 0.5801]], "relaxed_in": "r²SCAN", "before_relaxation": {"source": "a calculated one from the Materials Project", "space_group": "Ima2", "cell": {"a": 7.226, "b": 11.352, "c": 6.583}, "sites": [["Ti", "4b", 0.25, 0.0008, 0], ["Ti", "4b", 0.25, 0.2287, 0.345], ["Ti", "4b", 0.25, 0.6949, 0.8803], ["Os", "4a", 0, 0, 0.3295], ["Os", "8c", 0.0411, 0.6265, 0.2077], ["Ge", "4b", 0.25, 0.0382, 0.5895], ["Ge", "8c", 0.0063, 0.6671, 0.5794]]}}, "values": {"formation_energy_eV_per_atom": -0.576, "energy_above_hull_meV_per_atom": 0, "cohesive_energy_eV_per_atom": 6.14, "band_gap_eV": 0.0, "states_at_fermi_level_per_eV_per_atom": 0.27, "unenhanced_sommerfeld_coefficient_mJ_per_K2_per_mol_of_atoms": 0.63, "density_g_per_cm3": 11.49, "volume_Å3_per_atom": 14.96, "magnetic_order": "none", "formation_energy_with_spin_orbit_eV_per_atom": -0.565, "band_gap_with_spin_orbit_eV": 0.0, "states_at_fermi_level_with_spin_orbit_per_eV_per_atom": 0.28, "dimensions_of_bonding": 3, "is_polar": true, "nearest_neighbours_Å": {"Os–Ge": 2.45, "Ti–Ge": 2.64}, "neighbours": {"Ti1": "5 Ge (2 at 2.64, 2 at 2.70 and 1 at 2.73 Å), 6 Os (4 at 2.83 and 2 at 3.18 Å) and 3 Ti (1 at 3.22, 1 at 3.35 and 1 at 3.44 Å)", "Ti2": "6 Ge (5 at 2.64 to 2.70 and 1 at 3.12 Å), 6 Os (2 at 2.81, 2 at 3.17 and 2 at 3.39 Å) and 4 Ti (1 at 3.22, 2 at 3.32 and 1 at 3.44 Å)", "Ti3": "5 Ge (2 at 2.67, 2 at 2.69 and 1 at 2.98 Å), 6 Os (2 at 2.74, 2 at 2.77 and 2 at 2.87 Å) and 1 Ti at 3.35 Å", "Os1": "4 Ge (2 at 2.51 and 2 at 2.52 Å), 6 Ti (2 at 2.83, 2 at 2.87 and 2 at 3.17 Å) and 2 Os at 2.88 Å", "Os2": "4 Ge (1 at 2.45, 2 at 2.50 and 1 at 2.52 Å), 5 Ti (4 at 2.74 to 2.83 and 1 at 3.18 Å) and 3 Os (1 at 2.88, 1 at 2.92 and 1 at 3.01 Å)", "Ge1": "6 Os (2 at 2.45 and 4 at 2.52 Å) and 4 Ti at 2.70 to 3.12 Å", "Ge2": "3 Os (2 at 2.50 and 1 at 2.51 Å) and 6 Ti at 2.64 to 2.70 Å"}, "shortest_distances_of_other_pairs_Å": {"Ge–Ge": 3.52}, "lowest_mixture_of_other_formulas": [{"formula": "TiOs", "space_group": "Pm-3m", "share_of_atoms": 0.667, "formation_energy_eV_per_atom": -0.806, "structure_is_from": "the Materials Project"}, {"formula": "Ge", "share_of_atoms": 0.333}], "energy_above_that_mixture_meV_per_atom": -39}, "notes_on_the_results": {"notes": ["Learned potentials relaxed some other structures of this formula and put them higher, and DFT didn't calculate them. The nearest is in space group P-62m, and is estimated to lie about 60 meV per atom higher.", "The relaxed crystal is itself among the listed phases, one from the Materials Project, and the Materials Project or the COD lists a sample in its space group.", "No lower state came from starting with parallel or opposed spins.", "It has no gap, as the valence and conduction bands overlap, by at least 0.48 eV.", "With spin–orbit coupling it has no gap, as the valence and conduction bands overlap by at least 0.49 eV. Without it there is none, as they overlap by at least 0.48 eV. The two overlaps come from different k-points, so a change in them needn't all be the coupling's."]}, "run_times": {"relaxation_and_ground_state": ["Our DFT code, r²SCAN single point, 5 runs (18 atoms): from 31 s (128 k-points, light settings) to 1.7 min (128 k-points, spin-polarised, light settings) on 4 vCPUs, summing to 4.5 min.", "Our DFT code, r²SCAN single point, 6 runs (spin-polarised, light settings): from 12 s (18 atoms, 128 k-points) to 1.7 min (36 atoms, 64 k-points) on 16 vCPUs (AMD EPYC), summing to 4.9 min.", "Our DFT code, r²SCAN relaxation (18 atoms, 144 k-points, 6 steps): 1.7 min on 4 vCPUs (AMD EPYC).", "Our DFT code, r²SCAN single point with band energies (18 atoms, 180 k-points, bands at 141 k-points): 4 s on one H100 GPU.", "Our DFT code, r²SCAN single point with band energies (18 atoms, 180 k-points, bands at 465 k-points): 52 s on 16 vCPUs (AMD EPYC).", "Our DFT code, r²SCAN single point with band energies (18 atoms, 180 k-points, bands at 18 k-points): 40 s on 4 vCPUs (Intel Xeon 6975P-C).", "Our DFT code, r²SCAN single point with density of states (18 atoms, 75 k-points, 600-point k-mesh for the density of states): 57 s on 4 vCPUs (AMD EPYC).", "Our DFT code, r²SCAN+SOC single point with density of states (18 atoms, 75 k-points, 600-point k-mesh for the density of states): 4.0 min on 16 vCPUs (Intel Xeon).", "Our DFT code, r²SCAN+SOC single point with band energies (18 atoms, 75 k-points, bands at 12 k-points): 69 s on 16 vCPUs (Intel Xeon).", "Together these used 3.4 vCPU-hours and 4 s of an H100."]}}